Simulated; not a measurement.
{"formula": "Al2RhBr8", "space_group": "C2/m", "property": "magnetic ground state among collinear orders", "method": {"name": "r²SCAN+rVV10", "program": "dft", "known_error": "On insulators without a U in our tests, it told rightly whether a magnet has a net moment or is an antiferromagnet in 124 of 135, missed measured ordered moments by 0.4 μB on average, and gave an order to 9 of 22 that really have none. Its competing phases and elements may have used any of our builds. Put on one zero, their energies agreed within 0.13 meV per atom in nine of ten, but about one magnetic run in fifty ended in another state."}, "notes": ["The moments are spins alone, and a site's is that within a sphere whose radius is about 0.4 of its atom's shortest bond. That holds only a third to three quarters of a 4d or 5d ion's spin.", "A label such as Br1 counts that element's sites, in the structure's order.", "Without a U, the gap in r²SCAN+rVV10 of a compound with moments on an open d shell can be several times too narrow."], "caution": "Some of these results are doubtful; see the notes after them.", "structure": {"cell": {"a": 13.258, "b": 7.924, "c": 6.256, "beta": 89.26}, "sites": [["Al", "4i", 0.1779, 0, 0.617], ["Rh", "2a", 0, 0, 0], ["Br", "4i", 0.1769, 0, 0.2501], ["Br", "4i", 0.3398, 0, 0.7262], ["Br", "8j", 0.0808, 0.2212, 0.7658]], "relaxed_in": "r²SCAN+rVV10", "starting_structure": "a calculated one from the Alexandria database"}, "values": {"magnetic_order": "antiferromagnetic", "kind_of_order_is_decided_in_this_method": false, "net_moment_μB_per_formula_unit": 0.0, "site_moments_μB": {"Rh": [0.75, -0.75], "Br1": [0.05, -0.05]}, "list_of_orders": [{"order": "the ground state's order (spins opposed in all of the Rh–Rh pairs at 6.26 Å and all at 7.72 Å)", "energy_meV_per_magnetic_atom": -0.4}, {"order": "spins opposed in none of the Rh–Rh pairs at 6.26 Å and all at 7.72 Å", "energy_meV_per_magnetic_atom": -0.3}, {"order": "spins opposed in all of the Rh–Rh pairs at 6.26 Å and half at 7.72 Å", "energy_meV_per_magnetic_atom": -0.2}, {"order": "spins opposed in none of the Rh–Rh pairs at 6.26 Å and half at 7.72 Å", "energy_meV_per_magnetic_atom": -0.2}, {"order": "parallel spins", "energy_meV_per_magnetic_atom": 0}]}, "ground_state": {"method": "r²SCAN+rVV10", "program": "dft", "energy_above_hull_meV_per_atom": 61}, "notes_on_the_results": {"notes": ["By their coarse meshes of k-points, the list's energies can be several meV off.", "The lowest orders that were compared lie within 1 meV per magnetic atom of each other, so in this method the crystal would order only below about 10 K, if at all, unless other pairs of spins couple more strongly.", "The crystal's relaxation moved far from the starting structure.", "The magnetic order is undecided, since the lowest states are too close to rank with confidence. One of them has a net moment of 1.0 μB per formula unit, and the values are for another. Spins are opposed in all of the Rh–Rh pairs at 6.26 Å and in all at 7.72 Å. With its spins parallel, the net moment is 1.00 μB per formula unit, which counts the spin outside the spheres too.", "This is the lowest state found from 11 collinear starts. The list's distances and energies, per Rh, are from rougher runs with fewer k-points, on the structure relaxed from parallel spins. With the full k-points, and relaxed only where that promised a gain, this state lies 0.4 meV per Rh below parallel spins. Relaxing this order promised next to no gain, so its structure is the one to which the parallel start relaxed. The gap depends on the order: in r²SCAN+rVV10 and on the same k-points, another state, with a net moment of 1.0 μB per formula unit, has a gap that is 0.08 eV narrower. The list leaves out further states, from −0.1 up.", "The ground state leaves out spin–orbit coupling, which is strong on Rh, and can change or remove the moments, and with them the order and any gap."]}}